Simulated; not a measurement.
{"formula": "C22H42Cl4N4Pd", "space_group": "C2/m", "property": "electric field gradients and quadrupole couplings", "method": {"name": "r²SCAN+rVV10", "program": "dft", "known_error": "In our tests on 74 crystals, 83 quadrupole couplings of various elements lay typically 10% from the measured ones, and within 25% four times in five, though small ones can be far off."}, "notes": ["The gradients are for atoms at rest. Vzz is the tensor's principal value of largest size. A coupling is the size of eQVzz/h, for the isotope's tabulated quadrupole moment Q (Stone, IAEA, INDC(NDS)-0833, 2021). A site's number counts its element's sites in the structure's order.", "Our tests had no ²H, and no ¹⁴N in a molecule. Where water or a CH₃, NH₃ or NH₄ group turns, a measured coupling is an average, and can be far smaller.", "The remaining notes are on the crystal's structure and ground state.", "In a crystal of molecules, the gap in r²SCAN+rVV10 was typically 35 to 45% narrower than by G₀W₀ in our tests."], "caution": "Some of these results are doubtful; see the notes after them.", "values": {"sites": {"N1": {"Vzz_1e21_V_per_m2": -4.26, "asymmetry": 0.19, "isotope": "14N", "quadrupole_coupling_size_MHz": 2.1, "highest_NQR_line_MHz": 1.68}, "N2": {"Vzz_1e21_V_per_m2": -4.2, "asymmetry": 0.18, "isotope": "14N", "quadrupole_coupling_size_MHz": 2.08, "highest_NQR_line_MHz": 1.65}, "H1": {"Vzz_1e21_V_per_m2": 3.04, "asymmetry": 0.1, "isotope": "2H", "quadrupole_coupling_size_MHz": 0.21, "highest_NQR_line_MHz": 0.162}, "H2": {"Vzz_1e21_V_per_m2": 2.76, "asymmetry": 0.12, "isotope": "2H", "quadrupole_coupling_size_MHz": 0.191, "highest_NQR_line_MHz": 0.149}, "H3": {"Vzz_1e21_V_per_m2": 2.68, "asymmetry": 0.05, "isotope": "2H", "quadrupole_coupling_size_MHz": 0.185, "highest_NQR_line_MHz": 0.141}, "H4": {"Vzz_1e21_V_per_m2": 2.95, "asymmetry": 0.12, "isotope": "2H", "quadrupole_coupling_size_MHz": 0.204, "highest_NQR_line_MHz": 0.159}, "H5": {"Vzz_1e21_V_per_m2": 2.83, "asymmetry": 0.05, "isotope": "2H", "quadrupole_coupling_size_MHz": 0.196, "highest_NQR_line_MHz": 0.149}, "H6": {"Vzz_1e21_V_per_m2": 2.63, "asymmetry": 0.03, "isotope": "2H", "quadrupole_coupling_size_MHz": 0.182, "highest_NQR_line_MHz": 0.138}, "H7": {"Vzz_1e21_V_per_m2": 2.85, "asymmetry": 0.04, "isotope": "2H", "quadrupole_coupling_size_MHz": 0.197, "highest_NQR_line_MHz": 0.149}, "H8": {"Vzz_1e21_V_per_m2": 2.85, "asymmetry": 0.04, "isotope": "2H", "quadrupole_coupling_size_MHz": 0.197, "highest_NQR_line_MHz": 0.149}, "H9": {"Vzz_1e21_V_per_m2": 2.68, "asymmetry": 0.03, "isotope": "2H", "quadrupole_coupling_size_MHz": 0.185, "highest_NQR_line_MHz": 0.14}, "H10": {"Vzz_1e21_V_per_m2": 2.74, "asymmetry": 0.03, "isotope": "2H", "quadrupole_coupling_size_MHz": 0.19, "highest_NQR_line_MHz": 0.144}, "H11": {"Vzz_1e21_V_per_m2": 2.76, "asymmetry": 0.03, "isotope": "2H", "quadrupole_coupling_size_MHz": 0.191, "highest_NQR_line_MHz": 0.145}, "H12": {"Vzz_1e21_V_per_m2": 2.71, "asymmetry": 0.04, "isotope": "2H", "quadrupole_coupling_size_MHz": 0.187, "highest_NQR_line_MHz": 0.142}, "H13": {"Vzz_1e21_V_per_m2": 2.72, "asymmetry": 0.03, "isotope": "2H", "quadrupole_coupling_size_MHz": 0.188, "highest_NQR_line_MHz": 0.143}, "Pd": {"Vzz_1e21_V_per_m2": null}, "C1": {"Vzz_1e21_V_per_m2": -2.18, "asymmetry": 0.76}, "C2": {"Vzz_1e21_V_per_m2": 4.02, "asymmetry": 0.09}, "C3": {"Vzz_1e21_V_per_m2": -2.83, "asymmetry": 0.24}, "C4": {"Vzz_1e21_V_per_m2": 1.05, "asymmetry": 0.52}, "C5": {"Vzz_1e21_V_per_m2": -2.1, "asymmetry": 0.12}, "C6": {"Vzz_1e21_V_per_m2": 3.93, "asymmetry": 0.05}, "C7": {"Vzz_1e21_V_per_m2": 1.04, "asymmetry": 0.41}, "C8": {"Vzz_1e21_V_per_m2": 0.9, "asymmetry": 0.49}, "C9": {"Vzz_1e21_V_per_m2": 0.94, "asymmetry": 0.81}, "Cl": {"Vzz_1e21_V_per_m2": 18.6, "asymmetry": 0.16, "Vzz_axis": "towards a neighbouring Pd", "isotope": "35Cl", "quadrupole_coupling_size_MHz": 36.7, "highest_NQR_line_MHz": 18.4}}}, "structure": {"cell": {"a": 17.115, "b": 9.28, "c": 10.402, "beta": 126.04}, "sites": [["N", "4i", 0.212, 0, 0.7009], ["N", "4i", 0.3062, 0, 0.6257], ["H", "4i", 0.0767, 0, 0.4671], ["H", "4i", 0.1952, 0, 0.3718], ["H", "4i", 0.2319, 0, 0.0453], ["H", "4i", 0.366, 0, 0.8735], ["H", "4i", 0.4545, 0, 0.2104], ["H", "8j", 0.0112, 0.403, 0.1403], ["H", "8j", 0.0494, 0.3625, 0.4653], ["H", "8j", 0.0548, 0.1403, 0.6333], ["H", "8j", 0.0857, 0.1389, 0.829], ["H", "8j", 0.1084, 0.2689, 0.3963], ["H", "8j", 0.1595, 0.2317, 0.7878], ["H", "8j", 0.1773, 0.3599, 0.5824], ["H", "8j", 0.1956, 0.4038, -0.0037], ["Pd", "2a", 0, 0, 0], ["C", "4i", 0.1542, 0, 0.5371], ["C", "4i", 0.175, 0, 0.8001], ["C", "4i", 0.2129, 0, 0.4898], ["C", "4i", 0.2601, 0, 0.9745], ["C", "4i", 0.304, 0, 0.7517], ["C", "4i", 0.3932, 0, 0.6257], ["C", "4i", 0.4841, 0, 0.7957], ["C", "8j", 0.1115, 0.364, 0.4607], ["C", "8j", 0.1148, 0.1362, 0.7595], ["Cl", "8j", 0.1189, 0.1766, 0.1222]], "relaxed_in": "r²SCAN+rVV10", "starting_structure": "a measured one from the Crystallography Open Database"}, "ground_state": {"method": "r²SCAN+rVV10", "program": "dft", "energy_above_hull_meV_per_atom": 129, "magnetic_order": "none"}, "notes_on_the_results": {"notes": ["In 10²¹ V/m², Vzz comes out as −17.4 (asymmetry 0.01) at Pd. That isn't given as a value, since it's what is left of large parts that cancel, on which our codes have disagreed.", "By Löwdin's projections, Cl's p orbital along the axis of Vzz holds 1.65 electrons, and the two across it 1.96 each on average. These counts move charge from anions to cations, so they compare only between sites with like neighbours, and to about 0.03 electron. In our tests such counts followed large changes of a gradient, but not always those of about 10%.", "Where the asymmetry is near 1, Vzz's sign and axis say little."]}, "run_times": {"this_property": ["r²SCAN+rVV10 single point with electric field gradients (73 atoms, 72 k-points): 20 s on 16 vCPUs (AMD EPYC).", "r²SCAN+rVV10 single point (73 atoms, 72 k-points): 36 s on 16 vCPUs (AMD EPYC).", "Together these used 15 vCPU-minutes."]}}